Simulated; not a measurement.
{"subject": "A step of wet etching: the Si–C bond of SiF₃–CH₂SiH₃, attacked in water by HF₂⁻, with 3 further water molecules", "context": "The cluster is a free molecule that stands for one site of SiC or SiCO, with no lattice to hold it. The etchant is met in buffered and dilute HF. Clusters and etchants are crossed systematically, so this needn't be a workable etch, and one step's rate isn't a film's etch rate.", "cluster_smiles": "F[Si:1](F)(F)[CH2:2][SiH3]", "etchant_smiles": "[F-:3].F", "numbered_atoms": "1 is the centre, 2 leaves it, and 3 or an atom like it attacks. Protons on N, O, S and halogens are free to move, so the names are of the starting forms.", "total_charge": -1, "method": {"search": "A learned potential (OrbMol-v2), with a correction for the solvent that we fitted to DFT, searched at random for the complexes, intermediates and saddles, with protons passing directly or by way of the other molecules. It kept only paths on which the named etchant breaks the named bond, though a water may bind the centre too, and which leave the cluster's other bonds whole. So an attack by another of the molecules, on another bond or on a capping group may be faster. Most of that search ran on a quicker network that we taught to copy the potential, which then refined the lowest. All structures are closed shells, so no path by way of radicals, or of the solid's own electrons and holes, was searched.", "structures_and_vibrations": "B3LYP-D4 in PySCF, in a C-PCM continuum of water with SMD's radii (but at least 2 Å for metals), then converged the lowest candidates, followed each saddle downhill to both its ends by relaxations in short steps, and gave the vibrations, by differences of its forces. Its basis is def2-SVP on H to F, and def2-TZVP on heavier atoms without the main groups' f functions, with diffuse functions on N, chalcogens and halogens. Every structure, vibration and energy here is from DFT or beyond. ", "energies": "Final energies are single points by PySCF, in the def2-TZVPD basis with density fitting, in SMD's continuum of water at 25 °C, with SMD18's radii for Br and I and at least 2 Å for each metal. Elements past Kr have def2's scalar-relativistic core potentials, and there is no other relativity, no spin–orbit coupling and no counterpoise correction. The second continuum is C-PCM, with 1.2 times the van der Waals radii (1.32 Å for H, and at least 2.4 Å for metals) and no surface tensions. The values in a vacuum are on the same structures. There most ions with two or more negative charges don't bind their last electrons, which only the basis holds in. CCSD(T) is a composite estimate of its basis limit in a vacuum, with ωB97M-V's solvation energy added: Hartree–Fock in quadruple zeta, MP2's correlation extrapolated from triple and quadruple zeta (both by PySCF), and Psi4's DLPNO-CCSD(T) less its local MP2 in triple zeta, with its normal cut-offs, but for a tight one on pairs and looser ones on triples. The bases are jun-cc-pV(n+d)Z for H, B to F and Al to Cl, cc-pwCVnZ for the d block, and aug-cc-pwCVnZ less its highest diffuse shell for the heavier p block, with core potentials from Cu on. The d block's outer cores and the heavier p block's d shells are correlated, and other cores are frozen. On 14 small reactions of ours, the local approximation was 0.014 eV (0.6% of their mean size) from canonical CCSD(T) on average, and at most 0.04 eV (3%), and bound every complex a little too weakly.", "charges_and_bond_orders": "Charges, Wiberg's bond orders (both in intrinsic atomic orbitals) and frontier levels are ωB97M-V's in SMD. Atoms are numbered by their lines in that point's own structure, and angles are in degrees.", "free_energies": "A free energy adds to each method's energy the zero-point and thermal terms of a rigid rotor and harmonic oscillator, with Grimme's free-rotor entropy for soft modes, at 1 mol/L. Each state is the lowest arrangement that was found for it, with no symmetry number or entropy of conformers, so values are for one bond. Changes of conformer and of hydrogen bonds, the moves of protons away from an intermediate's centre or within the reactants' and products' complexes, and a metal's uptake of water are all taken to be fast.", "barriers_and_rates": "The barrier is the largest rise in free energy along the path, from the separate reactants, their complex, or any intermediate that is reached before that rise's top. B3LYP-D4, with estimated thermal terms, judges which minima off the path are so reached. But where such a minimum seemed deep enough to raise the barrier, and its way in lay within about 30 kJ/mol of that top, ωB97M-V at 25 °C settles it for all methods. Every method's barrier is along the path that is lowest by ωB97M-V, which needn't be its own lowest. Rates are Eyring's, with no tunnelling or recrossing. The continuum is that of pure water at 25 °C at every temperature, which is a rough stand-in for a hot or concentrated bath, and its own entropy is counted in the energy. Bringing molecules together costs a gas's entropy here, so a barrier from the separate reactants probably grows too fast with temperature, by roughly 15 kJ/mol in 100 K, and these rates give no reliable activation energy."}, "known_errors": "These calculations missed their check against measurements, in every method. On 31 measured rates of molecules in water, ωB97M-V's barriers are 13 kJ/mol (17%) off on average, which is over a hundredfold in rate. It orders 49 of 53 clearly different pairs of molecules' rates rightly, but its differences are about as far off as the measured ones are large. Against 19 etch rates of Si, Ge and their compounds, each taken as one site's barrier, it's 27 kJ/mol (30%) off, and orders only 16 of 21 clear pairs rightly, so it doesn't predict selectivities. Its 22 activation energies are 30 kJ/mol (51%) too low on average. No molecule tested an oxidation, fluoride's attack on Si, or any bond of Si or Ge but Si–O, and nothing tested HfO₂, ZrO₂, a low-k film or any III–V compound but AlN. In our own tests, three new searches in place of the one, with an earlier and less thorough way of following them up, moved 102 barriers by 4 kJ/mol (6%) on average, 13 of them by over 10, and by at most 26. Converging and vibrating the structures again in a triple-zeta basis on every atom moved 21 smaller cases' barriers by 1.2 kJ/mol (1.4%) on average, and by at most 4. The forces leave out the grid's response. Adding it, on a finer grid, moved 34 structures' free energies by 0.3 kJ/mol on average (0.4% of a typical barrier), and by at most 3.", "separate_reactants": {"about": "The zero of every level is the cluster alone at 1 mol/L, and the etchant together with its waters at 1 mol/L, each in the continuum. The etchant's waters are arranged as in a further search, for forms with fewer hydrogen bonds, whose softer vibrations lower the free energy. ", "cluster": {"centre": "Si2", "centre's_charge": 2.04, "centre's_neighbours": [{"atoms": "Si2–C5", "group": "CH₂(Si), which leaves", "length_ang": 1.812, "bond_order": 0.83, "charge": -1.17}, {"atoms": "Si2–F1", "group": "F", "length_ang": 1.598, "bond_order": 0.65, "charge": -0.57, "hydrogen_bonds_accepted": 0, "angle_from_the_leaving_atom": 113}, {"atoms": "Si2–F3", "group": "F", "length_ang": 1.598, "bond_order": 0.65, "charge": -0.57, "hydrogen_bonds_accepted": 0, "angle_from_the_leaving_atom": 113}, {"atoms": "Si2–F4", "group": "F", "length_ang": 1.598, "bond_order": 0.66, "charge": -0.57, "hydrogen_bonds_accepted": 0, "angle_from_the_leaving_atom": 114}], "highest_filled_eV": -11.621, "lowest_empty_eV": 0.844}, "etchant_with_its_waters": {"molecules": "HF₂⁻ + 3 H₂O", "highest_filled_eV": -11.33, "imaginary_modes_counted_as_real_per_cm": ["52i"]}}, "mechanism": "associative: the centre takes a new group, and the bond breaks afterwards", "lowest_path_found": [{"point": "the reactants' complex", "molecules": "Si₂CH₅F₃ + HF₂⁻ + 3 H₂O", "free_energy_at_25_C_kJ_per_mol": {"ωB97M-V": 35.3, "PBE0-D3(BJ)": 36.8, "r²SCAN-D4": 29.5, "LC-ωPBE-D3(BJ)": 39.8, "CCSD(T)": 42.2, "ωB97M-V in C-PCM": 35.4}, "energy_without_thermal_terms_by_ωB97M-V_kJ_per_mol": -28.8, "centre": "Si2", "centre's_charge": 2.02, "centre's_neighbours": [{"atoms": "Si2–C5", "group": "CH₂(Si), which leaves", "length_ang": 1.813, "bond_order": 0.83, "charge": -1.16}, {"atoms": "Si2–F1", "group": "F", "length_ang": 1.596, "bond_order": 0.66, "charge": -0.57, "hydrogen_bonds_accepted": 0, "angle_from_the_leaving_atom": 116}, {"atoms": "Si2–F3", "group": "F", "length_ang": 1.607, "bond_order": 0.64, "charge": -0.58, "hydrogen_bonds_accepted": 0, "angle_from_the_leaving_atom": 110}, {"atoms": "Si2–F4", "group": "F", "length_ang": 1.598, "bond_order": 0.65, "charge": -0.57, "hydrogen_bonds_accepted": 0, "angle_from_the_leaving_atom": 115}]}, {"point": "saddle 1", "what": "Between the two ends of its descents, Si2–F7 forms.", "unstable_mode_per_cm": "45i", "that_mode_mostly_changes": ["Si2–F7"], "free_energy_at_25_C_kJ_per_mol": {"ωB97M-V": 39.0, "PBE0-D3(BJ)": 43.4, "r²SCAN-D4": 34.9, "LC-ωPBE-D3(BJ)": 46.7, "CCSD(T)": 47.0, "ωB97M-V in C-PCM": 38.2}, "energy_without_thermal_terms_by_ωB97M-V_kJ_per_mol": -30.9, "centre": "Si2", "centre's_charge": 1.99, "centre's_neighbours": [{"atoms": "Si2–C5", "group": "CH₂(Si), which leaves", "length_ang": 1.826, "bond_order": 0.82, "charge": -1.14}, {"atoms": "Si2–F1", "group": "F", "length_ang": 1.602, "bond_order": 0.65, "charge": -0.57, "hydrogen_bonds_accepted": 0, "angle_from_the_leaving_atom": 120}, {"atoms": "Si2–F3", "group": "F", "length_ang": 1.628, "bond_order": 0.6, "charge": -0.6, "hydrogen_bonds_accepted": 0, "angle_from_the_leaving_atom": 104}, {"atoms": "Si2–F4", "group": "F", "length_ang": 1.605, "bond_order": 0.64, "charge": -0.57, "hydrogen_bonds_accepted": 0, "angle_from_the_leaving_atom": 119}, {"atoms": "Si2–F7", "group": "F", "length_ang": 2.428, "bond_order": 0.14, "charge": -0.61, "hydrogen_bonds_accepted": 2, "angle_from_the_leaving_atom": 83}]}, {"point": "intermediate 1", "what": "an adduct", "molecules": "Si₂CH₅F₄⁻ + HF + 3 H₂O", "free_energy_at_25_C_kJ_per_mol": {"ωB97M-V": 9.9, "PBE0-D3(BJ)": 12.4, "r²SCAN-D4": 3.4, "LC-ωPBE-D3(BJ)": 16.3, "CCSD(T)": 17.9, "ωB97M-V in C-PCM": 9.0}, "energy_without_thermal_terms_by_ωB97M-V_kJ_per_mol": -69.9, "centre": "Si2", "centre's_charge": 1.95, "centre's_neighbours": [{"atoms": "Si2–C5", "group": "CH₂(Si), which leaves", "length_ang": 1.861, "bond_order": 0.76, "charge": -1.13}, {"atoms": "Si2–F1", "group": "F", "length_ang": 1.653, "bond_order": 0.58, "charge": -0.58, "hydrogen_bonds_accepted": 1, "angle_from_the_leaving_atom": 122}, {"atoms": "Si2–F3", "group": "F", "length_ang": 1.646, "bond_order": 0.59, "charge": -0.6, "hydrogen_bonds_accepted": 0, "angle_from_the_leaving_atom": 121}, {"atoms": "Si2–F4", "group": "F", "length_ang": 1.703, "bond_order": 0.51, "charge": -0.65, "hydrogen_bonds_accepted": 0, "angle_from_the_leaving_atom": 94}, {"atoms": "Si2–F7", "group": "F", "length_ang": 1.745, "bond_order": 0.46, "charge": -0.63, "hydrogen_bonds_accepted": 1, "angle_from_the_leaving_atom": 93}]}, {"point": "saddle 2", "what": "Between the two ends of its descents, Si2–F8 forms and H23 moves from F8 to O11.", "unstable_mode_per_cm": "202i", "that_mode_mostly_changes": ["O11–H23", "Si2–F8", "F8–H23"], "free_energy_at_25_C_kJ_per_mol": {"ωB97M-V": 34.6, "PBE0-D3(BJ)": 45.6, "r²SCAN-D4": 26.6, "LC-ωPBE-D3(BJ)": 46.6, "CCSD(T)": 49.3, "ωB97M-V in C-PCM": 34.6}, "energy_without_thermal_terms_by_ωB97M-V_kJ_per_mol": -46.2, "centre": "Si2", "centre's_charge": 1.92, "centre's_neighbours": [{"atoms": "Si2–C5", "group": "CH₂(Si), which leaves", "length_ang": 1.886, "bond_order": 0.71, "charge": -1.13}, {"atoms": "Si2–F1", "group": "F", "length_ang": 1.71, "bond_order": 0.5, "charge": -0.61, "hydrogen_bonds_accepted": 1, "angle_from_the_leaving_atom": 98}, {"atoms": "Si2–F3", "group": "F", "length_ang": 1.683, "bond_order": 0.53, "charge": -0.64, "hydrogen_bonds_accepted": 0, "angle_from_the_leaving_atom": 100}, {"atoms": "Si2–F4", "group": "F", "length_ang": 1.717, "bond_order": 0.49, "charge": -0.6, "hydrogen_bonds_accepted": 1, "angle_from_the_leaving_atom": 100}, {"atoms": "Si2–F7", "group": "F", "length_ang": 1.684, "bond_order": 0.54, "charge": -0.64, "hydrogen_bonds_accepted": 0, "angle_from_the_leaving_atom": 100}, {"atoms": "Si2–F8", "group": "FH", "length_ang": 2.24, "bond_order": 0.21, "charge": -0.56, "hydrogen_bonds_accepted": 0, "angle_from_the_leaving_atom": 180}], "other_changing_bonds": [{"atoms": "F8–H23", "length_ang": 1.128, "bond_order": 0.42}, {"atoms": "O11–H23", "length_ang": 1.226, "bond_order": 0.4}]}, {"point": "intermediate 2", "what": "an adduct", "molecules": "Si₂CH₅F₅²⁻ + H₃O⁺ + 2 H₂O", "free_energy_at_25_C_kJ_per_mol": {"ωB97M-V": 27.8, "PBE0-D3(BJ)": 38.8, "r²SCAN-D4": 19.5, "LC-ωPBE-D3(BJ)": 39.5, "CCSD(T)": 44.5, "ωB97M-V in C-PCM": 34.6}, "energy_without_thermal_terms_by_ωB97M-V_kJ_per_mol": -63.8, "centre": "Si2", "centre's_charge": 1.91, "centre's_neighbours": [{"atoms": "Si2–C5", "group": "CH₂(Si), which leaves", "length_ang": 1.924, "bond_order": 0.67, "charge": -1.11}, {"atoms": "Si2–F1", "group": "F", "length_ang": 1.711, "bond_order": 0.5, "charge": -0.66, "hydrogen_bonds_accepted": 0, "angle_from_the_leaving_atom": 94}, {"atoms": "Si2–F3", "group": "F", "length_ang": 1.764, "bond_order": 0.44, "charge": -0.62, "hydrogen_bonds_accepted": 1, "angle_from_the_leaving_atom": 94}, {"atoms": "Si2–F4", "group": "F", "length_ang": 1.756, "bond_order": 0.47, "charge": -0.61, "hydrogen_bonds_accepted": 1, "angle_from_the_leaving_atom": 177}, {"atoms": "Si2–F7", "group": "F", "length_ang": 1.792, "bond_order": 0.42, "charge": -0.6, "hydrogen_bonds_accepted": 1, "angle_from_the_leaving_atom": 91}, {"atoms": "Si2–F8", "group": "F", "length_ang": 1.716, "bond_order": 0.5, "charge": -0.66, "hydrogen_bonds_accepted": 0, "angle_from_the_leaving_atom": 93}]}, {"point": "saddle 3", "what": "Between the two ends of its descents, Si2–C5 breaks, H20 moves from O10 to O11, H21 moves from O9 to O10 and H22 moves from O11 to C5.", "unstable_mode_per_cm": "1275i", "that_mode_mostly_changes": ["C5–H22", "O11–H22"], "free_energy_at_25_C_kJ_per_mol": {"ωB97M-V": 112.2, "PBE0-D3(BJ)": 116.8, "r²SCAN-D4": 95.0, "LC-ωPBE-D3(BJ)": 121.2, "CCSD(T)": 131.5, "ωB97M-V in C-PCM": 116.2}, "energy_without_thermal_terms_by_ωB97M-V_kJ_per_mol": 36.9, "centre": "Si2", "centre's_charge": 1.99, "centre's_neighbours": [{"atoms": "Si2–C5", "group": "CH₂(Si), which leaves", "length_ang": 2.178, "bond_order": 0.36, "charge": -1.14}, {"atoms": "Si2–F1", "group": "F", "length_ang": 1.695, "bond_order": 0.51, "charge": -0.65, "hydrogen_bonds_accepted": 0, "angle_from_the_leaving_atom": 89}, {"atoms": "Si2–F3", "group": "F", "length_ang": 1.692, "bond_order": 0.53, "charge": -0.65, "hydrogen_bonds_accepted": 0, "angle_from_the_leaving_atom": 178}, {"atoms": "Si2–F4", "group": "F", "length_ang": 1.697, "bond_order": 0.51, "charge": -0.65, "hydrogen_bonds_accepted": 0, "angle_from_the_leaving_atom": 87}, {"atoms": "Si2–F7", "group": "F", "length_ang": 1.698, "bond_order": 0.5, "charge": -0.63, "hydrogen_bonds_accepted": 0, "angle_from_the_leaving_atom": 91}, {"atoms": "Si2–F8", "group": "F", "length_ang": 1.733, "bond_order": 0.47, "charge": -0.62, "hydrogen_bonds_accepted": 1, "angle_from_the_leaving_atom": 89}], "other_changing_bonds": [{"atoms": "C5–H22", "length_ang": 1.385, "bond_order": 0.4}, {"atoms": "O11–H22", "length_ang": 1.279, "bond_order": 0.38}], "other_imaginary_modes_counted_as_real_per_cm": ["10i"]}, {"point": "the products' complex", "molecules": "SiHOF₄⁻ + SiCH₆ + HF + 2 H₂O", "free_energy_at_25_C_kJ_per_mol": {"ωB97M-V": -81.0, "PBE0-D3(BJ)": -70.6, "r²SCAN-D4": -86.8, "LC-ωPBE-D3(BJ)": -71.7, "CCSD(T)": -78.3, "ωB97M-V in C-PCM": -88.4}, "energy_without_thermal_terms_by_ωB97M-V_kJ_per_mol": -155.3, "centre": "Si2", "centre's_charge": 2.05, "centre's_neighbours": [{"atoms": "Si2–C5", "group": "CH₃(Si), which leaves", "length_ang": 4.087, "bond_order": 0, "charge": -0.88}, {"atoms": "Si2–F1", "group": "F", "length_ang": 1.681, "bond_order": 0.53, "charge": -0.65, "hydrogen_bonds_accepted": 0}, {"atoms": "Si2–F3", "group": "F", "length_ang": 1.635, "bond_order": 0.59, "charge": -0.6, "hydrogen_bonds_accepted": 0}, {"atoms": "Si2–F4", "group": "F", "length_ang": 1.635, "bond_order": 0.6, "charge": -0.6, "hydrogen_bonds_accepted": 0}, {"atoms": "Si2–F8", "group": "F", "length_ang": 1.711, "bond_order": 0.5, "charge": -0.62, "hydrogen_bonds_accepted": 1}, {"atoms": "Si2–O11", "group": "OH", "length_ang": 1.66, "bond_order": 0.69, "charge": -0.86, "hydrogen_bonds_accepted": 1}]}], "barrier": {"at_25_C_kJ_per_mol": {"ωB97M-V": 112.2, "PBE0-D3(BJ)": 116.8, "r²SCAN-D4": 95.0, "LC-ωPBE-D3(BJ)": 121.2, "CCSD(T)": 131.5, "ωB97M-V in C-PCM": 116.2}, "range_over_the_methods_kJ_per_mol": 36.5, "that_range_as_percent_of_ωB97M-V's_barrier": 33, "by_ωB97M-V_it_runs": "from the separate reactants to saddle 3", "its_parts_by_ωB97M-V_kJ_per_mol": {"energy_in_a_vacuum": 96.4, "the_continuum": -59.5, "zero_point_energy": 7.6, "thermal_enthalpy": -8.6, "minus_T_times_entropy": 76.3}, "the_same_rise_by_the_structures'_B3LYP-D4_kJ_per_mol": 137.0}, "rates": [{"celsius": 25, "barrier_by_ωB97M-V_kJ_per_mol": 112.2, "log10_of_the_rate_per_second_with_1_mol_per_L_of_etchant": {"ωB97M-V": -6.9, "PBE0-D3(BJ)": -7.7, "r²SCAN-D4": -3.8, "LC-ωPBE-D3(BJ)": -8.4, "CCSD(T)": -10.2, "ωB97M-V in C-PCM": -7.6}, "log10_of_the_dilute_rate_constant_from_the_separate_reactants_by_ωB97M-V_L_per_mol_s": -6.9}, {"celsius": 80, "barrier_by_ωB97M-V_kJ_per_mol": 125.1, "log10_of_the_rate_per_second_with_1_mol_per_L_of_etchant": {"ωB97M-V": -5.6, "PBE0-D3(BJ)": -6.3, "r²SCAN-D4": -3.1, "LC-ωPBE-D3(BJ)": -7.0, "CCSD(T)": -8.5, "ωB97M-V in C-PCM": -6.2}}], "net_reaction": {"about": "That bond's reaction with the neutral reagent, between separate molecules in the continuum with no explicit water, each at 1 mol/L but for water, which is pure. Against eight measured equilibria, ωB97M-V's net reactions are 28 kJ/mol (109%) too favourable for the four in which HF replaces a borate's OH, and 6 (47%) off on average for the rest. Against the NBS tables (Wagman et al., J. Phys. Chem. Ref. Data 11, Suppl. 2, 1982), ωB97M-V in SMD hydrates a lone HF 14 kJ/mol (43%) too weakly, and a water 4 kJ/mol (16%) too strongly, which by itself makes the side with HF too high.", "smiles": "F + F[Si](F)(F)C[SiH3] >> C[SiH3] + F[Si](F)(F)F", "free_energy_at_25_C_kJ_per_mol": {"ωB97M-V": -93.4, "PBE0-D3(BJ)": -87.0, "r²SCAN-D4": -101.4, "LC-ωPBE-D3(BJ)": -84.6, "CCSD(T)": -98.6, "ωB97M-V in C-PCM": -98.2}, "energy_without_thermal_terms_by_ωB97M-V_kJ_per_mol": -89.0}, "other_saddles_or_held_points": {"about": "These are the structures' own B3LYP-D4 energies, with no thermal terms, above the reactants' complex. None is on the paths above.", "list": [{"between": ["intermediate 1", "an adduct"], "is_a_saddle": true, "energy_kJ_per_mol": -12.2, "changing_bonds_ang": ["Si–O 2.54"]}, {"between": ["the products' complex", "an adduct"], "is_a_saddle": true, "energy_kJ_per_mol": 108.3, "changing_bonds_ang": ["Si–C 2.17", "C–H 1.41", "F–H 1.63", "F–H 1.14"]}, {"between": ["the products' complex", "intermediate 1"], "is_a_saddle": true, "energy_kJ_per_mol": 112.8, "changing_bonds_ang": ["Si–C 2.14", "Si–O 1.92", "C–H 1.45", "O–H 1.19"]}]}, "starts_in_the_search": 7712, "series": ["Si–CH₂SiH₃, with OH or F on the centre, in which what changes is the number of F groups on the centre", "SiF₃ bound to a bridging C, in which what changes is the group that leaves", "SiF–CH₂SiH₃, with F or CH₂SiH₃ on the centre, in which what changes is the number of CH₂SiH₃ groups on the centre", "SiF₃ bound to SiH₃ through a bridge, in which what changes is the bridge", "SiF₃–CH₂SiH₃ with each etchant"], "structures_ang": {"the separate cluster": ["F 0.192 -0.428 2.384", "Si 0.651 -1.024 0.973", "F -0.305 -2.278 0.713", "F 2.100 -1.648 1.229", "C 0.609 0.200 -0.362", "Si -1.062 0.958 -0.806", "H 1.299 1.018 -0.084", "H 1.024 -0.279 -1.268", "H -1.998 -0.102 -1.254", "H -1.639 1.645 0.375", "H -0.871 1.939 -1.900"], "the reactants' complex": ["F -0.339 -1.596 2.767", "Si -0.761 -1.975 1.275", "F -0.632 -3.577 1.252", "F -2.334 -1.728 1.147", "C 0.246 -1.248 -0.046", "Si -0.184 -1.708 -1.822", "F -1.294 0.953 1.734", "F -2.256 1.536 -0.256", "O 1.267 1.549 1.944", "O -0.265 2.046 -2.068", "O 2.140 1.709 -0.652", "H 1.291 -1.555 0.140", "H 0.208 -0.153 0.043", "H 0.806 -1.095 -2.737", "H -1.543 -1.225 -2.167", "H -0.147 -3.183 -1.991", "H -1.797 1.254 0.707", "H 0.296 1.357 1.895", "H 1.336 2.403 2.398", "H 0.573 1.907 -1.574", "H -0.975 1.848 -1.421", "H 2.509 0.838 -0.861", "H 1.855 1.642 0.294"], "saddle 1": ["F -0.272 -1.433 2.820", "Si -0.731 -1.830 1.337", "F -0.535 -3.444 1.425", "F -2.329 -1.778 1.200", "C 0.296 -1.334 -0.089", "Si -0.409 -1.702 -1.797", "F -1.209 0.548 1.462", "F -2.158 1.632 -0.344", "O 1.138 1.646 2.003", "O -0.037 2.057 -2.108", "O 2.248 1.794 -0.500", "H 1.241 -1.901 -0.005", "H 0.542 -0.265 -0.046", "H -0.698 -3.154 -1.928", "H 0.583 -1.320 -2.830", "H -1.667 -0.953 -2.027", "H -1.739 1.132 0.478", "H 0.235 1.273 1.846", "H 0.989 2.521 2.393", "H 0.763 1.944 -1.548", "H -0.788 1.901 -1.502", "H 2.655 0.929 -0.657", "H 1.882 1.737 0.418"], "intermediate 1": ["F -1.619 -0.002 1.876", "Si -1.108 -1.268 0.943", "F -1.188 -2.765 1.623", "F -2.706 -1.464 0.389", "C -0.406 -1.017 -0.762", "Si 0.124 -2.598 -1.610", "F 0.455 -1.102 1.699", "F 2.412 1.619 -0.726", "O -0.588 2.644 1.419", "O -0.147 2.551 -1.326", "O 1.742 1.262 1.548", "H 0.477 -0.362 -0.721", "H -1.160 -0.539 -1.410", "H -1.019 -3.537 -1.760", "H 0.663 -2.316 -2.967", "H 1.185 -3.291 -0.833", "H -1.144 1.873 1.627", "H 0.937 1.846 1.616", "H -0.544 2.657 0.432", "H 0.768 2.208 -1.256", "H -0.655 1.811 -1.693", "H 1.371 0.353 1.628", "H 2.150 1.437 0.266"], "saddle 2": ["F 0.680 0.314 -0.811", "Si 0.997 0.036 0.847", "F 1.023 0.209 2.521", "F -0.634 -0.485 0.982", "C 1.856 -1.635 0.685", "Si 0.765 -3.142 0.715", "F 2.332 1.054 0.723", "F -0.027 2.020 1.035", "O -2.814 0.170 -0.484", "O -0.031 2.185 -2.639", "O -1.671 2.572 -0.555", "H 2.595 -1.739 1.498", "H 2.430 -1.656 -0.258", "H 0.009 -3.265 1.991", "H -0.220 -3.146 -0.400", "H 1.563 -4.397 0.576", "H -2.069 -0.169 0.062", "H -3.602 0.075 0.073", "H 0.395 1.516 -2.063", "H 0.641 2.870 -2.776", "H -1.163 2.572 -1.414", "H -2.236 1.747 -0.587", "H -0.817 2.296 0.280"], "intermediate 2": ["F -0.919 0.737 2.638", "Si -1.082 0.167 1.033", "F 0.657 0.352 0.803", "F -0.702 -1.441 1.624", "C -1.491 1.898 0.299", "Si -0.069 2.929 -0.299", "F -1.163 -0.582 -0.593", "F -2.735 -0.224 1.273", "O 2.464 -0.325 -1.004", "O 0.706 -3.423 0.582", "O 0.651 -2.036 -1.551", "H -2.032 2.490 1.058", "H -2.190 1.780 -0.547", "H 0.901 3.272 0.779", "H 0.696 2.284 -1.402", "H -0.527 4.243 -0.852", "H 0.159 -2.749 1.059", "H 1.866 0.057 -0.316", "H 2.573 0.373 -1.669", "H 0.733 -2.710 -0.774", "H 0.173 -4.234 0.571", "H -0.129 -1.455 -1.257", "H 1.459 -1.404 -1.457"], "saddle 3": ["F 0.988 1.260 3.086", "Si 0.234 -0.115 2.442", "F 0.214 -0.876 3.953", "F -1.300 0.557 2.715", "C 0.177 0.873 0.502", "Si 1.842 0.658 -0.287", "F 1.745 -0.798 2.077", "F -0.519 -1.501 1.723", "O -0.558 -2.426 -0.831", "O -1.680 -0.679 -2.598", "O -1.061 1.687 -1.708", "H -0.093 1.843 0.935", "H -0.666 0.199 0.316", "H 2.088 -0.751 -0.679", "H 2.945 1.157 0.569", "H 1.943 1.449 -1.553", "H -2.634 -0.853 -2.603", "H 0.374 -2.527 -1.081", "H -0.530 -2.092 0.093", "H -1.334 0.798 -2.120", "H -1.298 -1.317 -1.938", "H -0.409 1.331 -0.667", "H -0.469 2.123 -2.344"], "the products' complex": ["F 1.934 1.430 2.267", "Si 0.491 1.726 1.455", "F 1.325 2.259 0.155", "F 0.087 2.847 2.574", "C 0.600 -0.378 -2.047", "Si 1.673 -1.512 -1.021", "F 1.137 -1.600 2.983", "F -0.964 2.080 0.629", "O -2.104 -1.025 0.592", "O -2.718 0.997 -1.177", "O 0.059 0.132 1.631", "H -0.051 0.235 -1.407", "H -0.040 -0.966 -2.725", "H 0.852 -2.433 -0.193", "H 2.530 -2.350 -1.904", "H 2.575 -0.749 -0.120", "H 1.222 0.297 -2.656", "H -1.780 -1.822 0.144", "H -0.784 -0.223 1.228", "H 0.725 -0.881 2.431", "H -2.055 1.501 -0.663", "H -2.406 -0.425 -0.132", "H -2.306 0.860 -2.044"]}, "run_times": ["search by a learned potential (OrbMol-v2) plus a model of solvation, 3 runs (11 to 23 atoms): 21 to 960 s each on 16 vCPUs (AMD EPYC, Intel Xeon).", "convergence of saddles, with the descents to their ends, by B3LYP-D4 in C-PCM water, in PySCF, 6 runs (23 atoms): 464 to 871 s each on 8 vCPUs (AMD EPYC).", "relaxation of the lowest candidates by B3LYP-D4 in C-PCM water, in PySCF, 4 runs (23 atoms): 304 to 439 s each on 8 vCPUs (AMD EPYC, Intel Xeon).", "vibrations by B3LYP-D4 in C-PCM water, in PySCF, 7 runs (23 atoms): 491 to 995 s each on 16 vCPUs (AMD EPYC, Intel Xeon).", "relaxation of the lowest candidates by B3LYP-D4 in C-PCM water, in PySCF, 5 runs (2 to 12 atoms): 12 to 105 s each on 4 vCPUs (AMD EPYC, Intel Xeon).", "vibrations by B3LYP-D4 in C-PCM water, in PySCF, 5 runs (2 to 12 atoms): 7 to 190 s each on 4 vCPUs (AMD EPYC, Intel Xeon).", "search by a learned potential (OrbMol-v2) plus a model of solvation, 3 runs (2 to 8 atoms): 11 to 22 s each on 4 vCPUs (AMD EPYC, Intel Xeon).", "def2-TZVPD single points in PySCF, in four functionals in SMD water, and in ωB97M-V also in C-PCM and a vacuum, 12 runs (2 to 23 atoms): 11 to 855 s each on 4 vCPUs (AMD EPYC, Intel Xeon)."]}